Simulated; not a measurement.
{"material": "amorphous Ba₀.₆Ti₀.₄O₁.₄ on GaN", "family": "amorphous insulators on GaN and silicon carbide", "design": {"channel": "GaN", "host": "Ba", "guest": "Ti", "share": 0.4, "nitrogen": 0}, "what": "one cell of amorphous Ba₀.₆Ti₀.₄O₁.₄", "formula": "Ba24Ti16O56", "method": "Quenched from the melt with the learned potential PET-MAD, which also gave the vibrations, and relaxed with its cell in r²SCAN (our DFT code). The gap with vibrations is from one snapshot, so its difference from the gap at rest is noisy. A gap is at Γ. It passes over one filled level for every 20 anions, and up to as many empty ones that are spread over fewer than ten atoms. The optical permittivity is from r²SCAN in VASP.", "check_against_measurements": {"summary": "Barriers for holes were compared with 18 photoemission values from three groups, mostly of simple oxides on GaN. A change of insulator within one group's values was 0.63 eV off, against 1.03 eV for predicting no change, but among the metal oxides alone it was hardly better than predicting no change. Barriers for electrons failed the same check (1.6 eV off, no better than no change), and oxynitrides, the interface's own dipole and the other properties are unchecked.", "properties": {"barrier for holes": {"bar": "missed, with an error in a change of 0.63 eV, where 0.5 was allowed and predicting no change gives 1.03", "least_change_taken_as_resolved": "0.65 eV"}}, "failed": {"barrier for electrons": "an error in a change of 1.63 eV, against a bar of 0.50 and 1.60 for predicting no change"}}, "known_limit": "Against 12 measured cases on GaN and SiC, ten of this method's conduction edges were within about 0.8 eV, as often high as low. MgO's was about 3 eV too low, and that of an oxide of Al and Ti 1.5 eV too high. So a change in the barrier for electrons between insulators was no better than predicting none.", "caveats": ["By our own rule, a cell is partly crystallised if its cations' strongest Bragg peak is over half a perfect crystal's. Glassy ones have 0.15 to 0.4 of it, and some lie between.", "The hybrid's gaps of these glasses can miss those of real films by about 2 eV either way. Silica's is 9.9 eV against a measured 8.9 (Afanas'ev and Stesmans, 2000), and MgO's barriers on GaN are 2.3 eV for holes and 0.1 for electrons, against a measured 1.2 and 2.8 (Supardan and colleagues, 2019)."], "quench_ps": 13.8, "partly_crystallised": false, "density_g_cm3": 4.288, "optical_permittivity_zz": 3.31, "gap_ev": {"r2scan": 3.406, "hse06": 4.313, "dielectric_dependent_pbe0": 5.47, "dielectric_dependent_pbe0_with_vibrations": 5.485}, "cations": {"Ba": {"anions_around": 5.917, "median_bond_angstrom": 2.725}, "Ti": {"anions_around": 4.25, "median_bond_angstrom": 1.824}}, "largest_force_left_ev_angstrom": 0.052, "structure_from_learned_potential": {"lattice_angstrom": [[12.419, 0.0, 0.0], [0.0, 12.419, 0.0], [0.0, 0.0, 12.419]], "sites_fractional": [["O", 0.9639, 0.7649, 0.5555], ["Ba", 0.4055, 0.0988, 0.8796], ["O", 0.6511, 0.656, 0.2955], ["Ti", 0.7159, 0.2825, 0.2716], ["Ba", 0.5659, 0.6381, 0.8848], ["O", 0.2447, 0.5495, 0.631], ["O", 0.1555, 0.9038, 0.5903], ["Ti", 0.0853, 0.2355, 0.4107], ["O", 0.5843, 0.6995, 0.086], ["O", 0.334, 0.974, 0.7242], ["O", 0.7311, 0.6211, 0.57], ["O", 0.742, 0.3847, 0.369], ["O", 0.9159, 0.9838, 0.5901], ["Ti", 0.0573, 0.2726, 0.8177], ["Ba", 0.2456, 0.4559, 0.4539], ["Ba", 0.7118, 0.1008, 0.5178], ["O", 0.9873, 0.8577, 0.092], ["Ti", 0.5024, 0.336, 0.0698], ["Ba", 0.9807, 0.0165, 0.9273], ["Ti", 0.0207, 0.8981, 0.5229], ["O", 0.2703, 0.7519, 0.7644], ["O", 0.8076, 0.9156, 0.8812], ["Ba", 0.3897, 0.5833, 0.1604], ["Ba", 0.7728, 0.7563, 0.4286], ["Ba", 0.0473, 0.7144, 0.2264], ["O", 0.4182, 0.7052, 0.5783], ["O", 0.194, 0.6229, 0.1194], ["O", 0.9164, 0.5704, 0.0727], ["O", 0.4307, 0.373, 0.5355], ["O", 0.1027, 0.3644, 0.7066], ["O", 0.5369, 0.469, 0.0266], ["O", 0.5056, 0.156, 0.4984], ["Ti", 0.0668, 0.506, 0.7662], ["Ba", 0.4182, 0.2362, 0.3192], ["O", 0.0089, 0.3147, 0.0857], ["Ba", 0.2835, 0.0935, 0.5551], ["O", 0.4986, 0.0589, 0.2609], ["O", 0.8458, 0.1301, 0.0649], ["Ba", 0.1346, 0.7175, 0.9412], ["Ti", 0.2192, 0.8861, 0.7301], ["O", 0.7433, 0.1472, 0.3113], ["O", 0.059, 0.1341, 0.7416], ["O", 0.6319, 0.8092, 0.7753], ["O", 0.3861, 0.9477, 0.4449], ["Ti", 0.9751, 0.1192, 0.6246], ["Ti", 0.4992, 0.9489, 0.3539], ["O", 0.1352, 0.6465, 0.4274], ["O", 0.2312, 0.2422, 0.4042], ["Ti", 0.6009, 0.7657, 0.2134], ["Ba", 0.7037, 0.5144, 0.1372], ["Ti", 0.6711, 0.9393, 0.8311], ["O", 0.3654, 0.3471, 0.1165], ["O", 0.9982, 0.5511, 0.6275], ["Ti", 0.0143, 0.6311, 0.5025], ["O", 0.1383, 0.9089, 0.8431], ["Ba", 0.9225, 0.0366, 0.2392], ["Ba", 0.6424, 0.0653, 0.1105], ["O", 0.02, 0.2067, 0.2893], ["Ba", 0.8345, 0.4217, 0.5516], ["O", 0.9769, 0.6132, 0.8421], ["Ba", 0.8137, 0.7793, 0.0351], ["Ba", 0.173, 0.4156, 0.033], ["O", 0.6599, 0.0388, 0.7241], ["O", 0.8706, 0.2139, 0.6236], ["Ba", 0.3131, 0.3861, 0.7529], ["Ba", 0.957, 0.4181, 0.2614], ["Ti", 0.3382, 0.642, 0.685], ["Ba", 0.8282, 0.7117, 0.724], ["Ba", 0.31, 0.7524, 0.4093], ["Ba", 0.5085, 0.8912, 0.6244], ["O", 0.9972, 0.4167, 0.8689], ["O", 0.7061, 0.8654, 0.1983], ["O", 0.8069, 0.3889, 0.9644], ["O", 0.4737, 0.8211, 0.2732], ["Ba", 0.5505, 0.5456, 0.4825], ["O", 0.179, 0.2606, 0.8897], ["O", 0.9224, 0.5986, 0.3966], ["Ti", 0.887, 0.5188, 0.9385], ["O", 0.4264, 0.5604, 0.7634], ["O", 0.6449, 0.3011, 0.6282], ["O", 0.7692, 0.5998, 0.9038], ["O", 0.0137, 0.8962, 0.3821], ["Ba", 0.7148, 0.2361, 0.8118], ["O", 0.0684, 0.121, 0.5099], ["O", 0.1835, 0.5333, 0.8461], ["O", 0.4265, 0.2149, 0.7111], ["O", 0.386, 0.5681, 0.3523], ["Ti", 0.8868, 0.2698, 0.0305], ["O", 0.5758, 0.9824, 0.9329], ["O", 0.9284, 0.2189, 0.8883], ["Ti", 0.5064, 0.2637, 0.5964], ["O", 0.5824, 0.3091, 0.199], ["O", 0.6154, 0.9218, 0.4412], ["O", 0.0392, 0.369, 0.4421], ["O", 0.8055, 0.3225, 0.1659], ["O", 0.5353, 0.2308, 0.9749]]}, "structure_after_r2scan": {"lattice_angstrom": [[12.507, 0.377, 0.024], [0.377, 12.342, -0.037], [0.024, -0.037, 12.448]], "sites_fractional": [["O", 0.951, 0.7649, 0.5476], ["Ba", 0.4123, 0.0979, 0.876], ["O", 0.6442, 0.6498, 0.2936], ["Ti", 0.7199, 0.2819, 0.2726], ["Ba", 0.5597, 0.644, 0.8853], ["O", 0.2535, 0.5547, 0.6318], ["O", 0.1549, 0.8901, 0.5945], ["Ti", 0.0935, 0.2527, 0.4114], ["O", 0.5656, 0.6978, 0.0881], ["O", 0.3289, 0.9729, 0.7285], ["O", 0.7315, 0.6133, 0.5647], ["O", 0.723, 0.3808, 0.3768], ["O", 0.9262, 0.9908, 0.5797], ["Ti", 0.0609, 0.2673, 0.8174], ["Ba", 0.2502, 0.4661, 0.4525], ["Ba", 0.7154, 0.0985, 0.5207], ["O", 0.9854, 0.8562, 0.0882], ["Ti", 0.5052, 0.3329, 0.0654], ["Ba", 0.9733, 0.0103, 0.9238], ["Ti", 0.0245, 0.8877, 0.5213], ["O", 0.2827, 0.7497, 0.7728], ["O", 0.8115, 0.9032, 0.8704], ["Ba", 0.3844, 0.5821, 0.1575], ["Ba", 0.7633, 0.7512, 0.424], ["Ba", 0.0468, 0.7193, 0.232], ["O", 0.4218, 0.7064, 0.576], ["O", 0.1859, 0.6146, 0.1187], ["O", 0.9086, 0.569, 0.0739], ["O", 0.4327, 0.3732, 0.5295], ["O", 0.1037, 0.3606, 0.7076], ["O", 0.5322, 0.4666, 0.023], ["O", 0.5104, 0.1537, 0.4957], ["Ti", 0.0589, 0.5025, 0.7681], ["Ba", 0.4248, 0.247, 0.3225], ["O", 0.0101, 0.3114, 0.0804], ["Ba", 0.2807, 0.1043, 0.5657], ["O", 0.4989, 0.0621, 0.2649], ["O", 0.8475, 0.1304, 0.0659], ["Ba", 0.1283, 0.7142, 0.9413], ["Ti", 0.2214, 0.8827, 0.7339], ["O", 0.7548, 0.1448, 0.3126], ["O", 0.0639, 0.1302, 0.7383], ["O", 0.6308, 0.8077, 0.7744], ["O", 0.3835, 0.9563, 0.4519], ["Ti", 0.9795, 0.1237, 0.6215], ["Ti", 0.4965, 0.9542, 0.361], ["O", 0.1306, 0.6551, 0.4344], ["O", 0.2378, 0.2522, 0.4074], ["Ti", 0.5906, 0.7625, 0.2141], ["Ba", 0.6967, 0.5114, 0.1298], ["Ti", 0.6724, 0.9355, 0.8308], ["O", 0.3697, 0.3463, 0.1161], ["O", 0.9944, 0.5537, 0.6299], ["Ti", 0.0093, 0.6277, 0.4998], ["O", 0.1362, 0.9047, 0.8442], ["Ba", 0.9427, 0.0512, 0.2409], ["Ba", 0.6466, 0.062, 0.1191], ["O", 0.0333, 0.2202, 0.2892], ["Ba", 0.8364, 0.4218, 0.5483], ["O", 0.9688, 0.6133, 0.8478], ["Ba", 0.8126, 0.7789, 0.0362], ["Ba", 0.1741, 0.4077, 0.0332], ["O", 0.6542, 0.0381, 0.7273], ["O", 0.8687, 0.2174, 0.6296], ["Ba", 0.3139, 0.3895, 0.7549], ["Ba", 0.9605, 0.4274, 0.2524], ["Ti", 0.3481, 0.6415, 0.6829], ["Ba", 0.8247, 0.707, 0.7215], ["Ba", 0.3057, 0.7642, 0.4154], ["Ba", 0.5073, 0.8907, 0.6254], ["O", 0.9903, 0.4132, 0.8653], ["O", 0.6962, 0.8547, 0.1986], ["O", 0.8047, 0.3894, 0.968], ["O", 0.4687, 0.8269, 0.2821], ["Ba", 0.553, 0.5411, 0.475], ["O", 0.183, 0.2545, 0.8879], ["O", 0.9236, 0.6034, 0.3881], ["Ti", 0.8827, 0.5181, 0.9399], ["O", 0.436, 0.5535, 0.7592], ["O", 0.6393, 0.2914, 0.632], ["O", 0.7623, 0.6011, 0.9063], ["O", 0.0322, 0.8975, 0.3809], ["Ba", 0.7147, 0.2366, 0.8134], ["O", 0.0711, 0.1429, 0.5103], ["O", 0.1746, 0.5265, 0.8476], ["O", 0.4185, 0.2104, 0.7035], ["O", 0.3836, 0.5733, 0.3496], ["Ti", 0.8884, 0.2689, 0.0299], ["O", 0.5852, 0.9768, 0.9414], ["O", 0.9335, 0.2163, 0.8896], ["Ti", 0.5041, 0.2603, 0.595], ["O", 0.5901, 0.3002, 0.1905], ["O", 0.6134, 0.9209, 0.4461], ["O", 0.0426, 0.3898, 0.4392], ["O", 0.8128, 0.3262, 0.1742], ["O", 0.5386, 0.2296, 0.9659]]}, "run_times": ["r²SCAN and HSE06 on the channel's crystal in our DFT code (4 atoms): 11 s on 16 vCPUs (Intel Xeon).", "melt, quench and vibrations of the glass with PET-MAD, 6 runs (96 atoms): 1,860 to 1,978 s each on 4 vCPUs (AMD EPYC).", "r²SCAN relaxation of the glass in our DFT code, 6 runs (96 atoms): 281 to 970 s each on 16 vCPUs (AMD EPYC, Intel Xeon).", "levels of the glass in our DFT code, once with HSE06 and twice with dielectric-dependent PBE0, 6 runs (96 atoms): 340 to 769 s each on 16 vCPUs (AMD EPYC, Intel Xeon).", "melt and quench of the insulator on the channel with PET-MAD, 10 runs (278 atoms): 616 to 1,080 s each on 16 vCPUs (AMD EPYC, Intel Xeon).", "r²SCAN relaxation of the stack in our DFT code, 10 runs (368 atoms): 624 to 1,357 s each on 16 vCPUs (Intel Xeon)."]}